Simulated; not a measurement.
{"formula": "AgAl3", "space_group": "P-1", "property": "Bader charges", "method": {"name": "r²SCAN, with Bader's analysis of the density", "program": "our DFT code", "known_error": "In our tests on over 100 crystals, our DFT code's and VASP's mean charges of an element differed by 0.01 e in the median, and by about 0.3 e at most, in perchlorates, where our DFT code's match a calculation with all the electrons."}, "notes": ["Sites are numbered by element in the order of the structure's list, and are given only where an element's atoms differ by 0.05 e or more.", "A Bader charge is not an oxidation state: in a salt it's usually smaller, and in an alloy it also counts how the atoms share the space.", "Our own script averages the atoms' charges, and gives any maximum of the density on a bond between two like atoms of a non-metal or metalloid to those atoms.", "Electrons between the atoms, as in an electride, count as an atom's unless the density has a maximum there."], "values": {"mean_charges_e": {"Ag": -0.94, "Al": 0.31}, "charges_of_unlike_sites_e": {"Al1": 0.21, "Al2": 0.35, "Al3": 0.38}, "mean_basin_volumes_Å3": {"Ag": 21.0, "Al": 14.8}}, "structure": {"cell": {"a": 4.837, "b": 4.974, "c": 6.436, "alpha": 104.67, "beta": 104.41, "gamma": 109.92}, "sites": [["Ag", "2i", 0.0673, 0.3169, 0.135], ["Al", "2i", 0.1895, 0.9393, 0.3789], ["Al", "2i", 0.314, 0.564, 0.6283], ["Al", "2i", 0.4368, 0.1867, 0.8731]], "relaxed_in": "r²SCAN", "starting_structure": "a calculated one from the Alexandria database"}, "ground_state": {"method": "r²SCAN", "program": "our DFT code", "energy_above_hull_meV_per_atom": 51, "magnetic_order": "none"}, "notes_on_the_results": {"notes": ["The remaining notes are on the crystal's structure and ground state.", "The crystal's structure is within 0.1 Å of space group C2/c.", "Another structure of this formula, one from Alexandria in space group Pmmn, lies 45 meV per atom below the crystal."]}, "run_times": {"this_property": ["Our DFT code, r²SCAN single point with Bader charges (8 atoms, 700 k-points): 13 s on 16 vCPUs (Intel Xeon)."]}}